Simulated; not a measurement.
{"formula": "Ag3AlSn", "space_group": "P2_1/m", "property": "electric field gradients and quadrupole couplings", "method": {"name": "r²SCAN", "program": "dft", "known_error": "In our tests on 74 crystals, 83 quadrupole couplings of various elements lay typically 10% from the measured ones, and within 25% four times in five, though small ones can be far off."}, "notes": ["The gradients are for atoms at rest. Vzz is the tensor's principal value of largest size. A coupling is the size of eQVzz/h, for the isotope's tabulated quadrupole moment Q (Stone, IAEA, INDC(NDS)-0833, 2021). A site's number counts its element's sites in the structure's order.", "Spin–orbit coupling is left out, which can move the gradients at and beside Sn. In our tests it moved some heavy elements' by next to nothing, and Bi's in Bi₂Se₃ by over half.", "The remaining notes are on the crystal's structure and ground state.", "r²SCAN puts grey tin, the reference for Sn, about 0.1 eV per atom too far below white tin, the metal (against the real difference in Mehl et al., arXiv:2010.07168). So a metal's formation energy can be about 0.1 eV too high for each Sn atom, as our fit to measured intermetallics also finds, with a wide scatter. That changes its energy above the hull only where elemental Sn is a competing phase."], "caution": "Some of these results are doubtful; see the notes after them.", "values": {"sites": {"Ag1": {"Vzz_1e21_V_per_m2": 2.88, "asymmetry": 0.87}, "Ag2": {"Vzz_1e21_V_per_m2": -1.95, "asymmetry": 0.02}, "Ag3": {"Vzz_1e21_V_per_m2": -2.92, "asymmetry": 0.33}, "Al": {"Vzz_1e21_V_per_m2": 1.97, "asymmetry": 0.98, "isotope": "27Al", "quadrupole_coupling_size_MHz": 6.99, "highest_NQR_line_MHz": 1.86}, "Sn": {"Vzz_1e21_V_per_m2": -8.04, "asymmetry": 0.73}}}, "structure": {"cell": {"a": 6.542, "b": 4.081, "c": 7.008, "beta": 96.02}, "sites": [["Ag", "2e", 0.0617, 0.25, 0.1516], ["Ag", "2e", 0.6468, 0.25, 0.9327], ["Ag", "2e", 0.8212, 0.25, 0.5569], ["Al", "2e", 0.445, 0.25, 0.3529], ["Sn", "2e", 0.2361, 0.25, 0.754]], "relaxed_in": "r²SCAN", "starting_structure": "a calculated one from the Alexandria database"}, "ground_state": {"method": "r²SCAN", "program": "dft", "energy_above_hull_meV_per_atom": 117, "magnetic_order": "none"}, "notes_on_the_results": {"notes": ["By Löwdin's projections, Al's p orbital along the axis of Vzz holds 0.69 electrons, and the two across it 0.85 each on average. These counts move charge from anions to cations, so they compare only between sites with like neighbours, and to about 0.03 electron. In our tests an imbalance of under 0.2 electron followed the gradient poorly.", "At Ag1, Ag2, Ag3 and Sn, a coarser mesh of k-points may change the gradient by up to a quarter, or by 0.04 × 10²¹ V/m² where it is small.", "Where the asymmetry is near 1, Vzz's sign and axis say little."]}, "run_times": {"this_property": ["r²SCAN single point with electric field gradients, 2 runs (10 atoms): 15 s (990 k-points) and 32 s (2,016 k-points) on 16 vCPUs (AMD EPYC).", "r²SCAN single point (10 atoms, 448 k-points): 12 s on 16 vCPUs (AMD EPYC).", "Together these used 16 vCPU-minutes."]}}